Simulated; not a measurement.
{"subject": "Diffusion of one Ir adatom at an A step (with a square microfacet), with Bi in every second site of its edge, of Ir(111)", "series": ["Ir adatoms at an A step (with a square microfacet) of Ir(111), with a solute in its edge, in which the solute changes"], "substrate": "The cell has Bi₂Ir₇₈ and one adatom, in 10.84 × 11.18 Å at 90°, and is 24.3 Å high. It was cut from the fcc crystal (a = 3.834 Å in r²SCAN+rVV10), with close-packed rows along x, and its lowest 40 atoms are held. The slab is the vicinal (3 2 2) face, whose straight steps have no kinks and lie only four or five rows apart. The added element's arrangement is a chosen model, and wasn't compared with others, such as mixed, clustered or misfitted ones. The clean slab was relaxed in each semilocal method, also from one random shake, which found nothing lower by over 0.02 eV. No other reconstruction was tried, whatever the real face does.", "method": {"r²SCAN+rVV10": "Plane-wave PAW in the DFT code, with a cutoff of 570 eV (the middle of a smooth one), 3 × 3 k-points centred on Γ, Gaussian smearing of 0.15 eV extrapolated to zero, and a dipole correction. Spin is collinear, with a free moment. Each site and saddle is converged to 0.03 eV/Å on DFT's own forces, and each saddle's DFT curvature along its path is negative or nearly zero, unless a doubt says otherwise. Forces had an SCF tolerance of 1e-6 eV an atom, which is looser than the default. Each energy had the default, and the program's search for lower electronic states.", "PBEsol": "Converged in the same way at its own lattice constant (-0.1%), with a cutoff of 420 eV. Its points began at r²SCAN+rVV10's, and it had no search of its own for other sites or paths.", "RPBE": "Converged in the same way at its own lattice constant (+1.4%), with a cutoff of 420 eV. Its points began at r²SCAN+rVV10's, and it had no search of its own for other sites or paths.", "search": "The learned potential PET-MAD-S v1.6.0 and then PET-OMAD-S v1.0.0, corrected to this case's 49 r²SCAN+rVV10 points, proposed the structures. From 26 unlike places it found 8 sites and traced 7 paths between sites. Exchange with the surface's atoms isn't covered. Every energy here is DFT's, but which sites a saddle joins, and the stability of each point in other directions, rest on that corrected potential.", "left_out": "The energies have no zero-point or thermal part, and no spin–orbit coupling. The cell is neutral, and the surface has no defects but those named."}, "known_errors": ["Against 5 measured barriers along steps, r²SCAN+rVV10's median error is 35% (0.27 eV), and against 10 measured Ehrlich–Schwoebel barriers it is 0.15 eV (120% of their mean size), with 0.68 eV the worst. PBEsol's are 39% and 136%, and RPBE's 30% and 98%. Always guessing the median measured value would err by 18% and 0.05 eV (44%), so both miss our marks. It was noticed afterwards that one measured descent probably counts from a trap at the step's brink. Counted so, r²SCAN+rVV10's median error falls to 0.10 eV (85%), which still misses. Real steps have kinks, at which descent can be easier. On flat faces, mostly of metals, r²SCAN+rVV10's barriers have a median error of 26% against 87 measurements, which misses our mark of 20%.", "Against 26 measured adsorption energies of metal atoms, nearly all on metals, r²SCAN+rVV10's median error is 26% (0.53 eV; always guessing the measured median gives 15%), and it binds too strongly in 21. That misses our mark of 10%.", "A harder search from other starts, begun on another potential, was made for 7 random cases of this sort (1 slower one had not ended, and may do worse). It changed none of 27 barriers by over 0.03 eV, and 1 more had a value in only one of the searches. Rearranged structures are only met by chance, and it met one over 0.1 eV below the usual search's lowest in none of those cases.", "In 4 random cases at steps, one more layer with a finer k-mesh and more vacuum changed barriers by a mean of 0.02 eV (4% of their mean size) and at most 0.05 eV, and adsorption energies by a mean of 0.01 eV (1% or less of their mean size) and at most 0.01 eV. It changed one case's Ehrlich–Schwoebel barriers by more, from +0.09 to -0.06 eV by a hop, and from -0.07 to -0.16 by exchange. Wider terraces weren't tried. "], "meanings": "An adsorption energy is from the clean slab and the free atom, and is negative where the atom binds. The terrace's hop runs along the step, between the first and second rows behind the edge's own. A barrier for descending counts from the lowest site at the brink, or from the terrace's if the brink has none. An Ehrlich–Schwoebel barrier is the descent's saddle less that of the terrace's hop. In an exchange the adatom takes the place of an atom of the edge, and pushes it out to the step's foot. Exchange on the terrace and along the foot isn't covered, though on some (100) faces it is the terrace's easier move.", "doubts": ["Some of these results are doubtful; see the notes after them."], "energies_eV": {"barrier for hopping on the terrace": {"r²SCAN+rVV10": 0.34, "PBEsol": 0.379, "RPBE": 0.339}, "barrier for hopping along the step's foot": {"r²SCAN+rVV10": 0.82, "PBEsol": 0.806, "RPBE": 0.8}, "energy at the step's foot, from the terrace": {"r²SCAN+rVV10": -1.234, "PBEsol": -1.278, "RPBE": -1.052}, "adsorption energy at the step's foot": {"r²SCAN+rVV10": -6.572, "PBEsol": -7.297, "RPBE": -5.697}, "adsorption energy in the rearranged structure": {"r²SCAN+rVV10": -8.427}}, "not_found": ["r²SCAN+rVV10 has no barrier for descending by a hop, as the paths that were tried lead down into a rearranged structure."], "agreement_between_methods": ["The barrier for hopping along the step's foot spans 0.020 eV among these 3 methods, or 2% of their mean size.", "The adsorption energy at the step's foot spans 1.600 eV among these 3 methods, or 25% of their mean size.", "They agree on the sign of each energy that more than one of them gives."], "sites_and_saddles_in_r²SCAN+rVV10": {"terrace site": {"nearest_neighbours_A": "1 Ir at 2.41, 2 Ir at 2.42", "distance_beyond_the_edge's_row_A": -2.87, "height_over_the_edge's_row_A": 1.62, "most_displaced_atom_of_the_slab": "Ir, by 0.39 Å", "adatom's_Bader_charge_e": -0.1, "adatom's_Hirshfeld_moment_muB": 0.78, "cell's_moment_muB": 1.39, "change_in_the_work_function_eV": -0.22, "atoms_around_the_adatom_A": "Ir 0.00 0.00 0.00; Ir 0.00 1.53 -1.86; Ir 1.61 -1.17 -1.37; Ir -1.61 -1.17 -1.37; Ir 0.00 -3.22 -1.01; Ir 2.70 1.34 -1.89; Ir -2.70 1.34 -1.89; Ir 0.00 -0.63 -3.65"}, "saddle on the terrace": {"energy_over_the_terrace_site_eV": 0.34, "nearest_neighbours_A": "2 Ir at 2.41", "distance_beyond_the_edge's_row_A": -3.4, "height_over_the_edge's_row_A": 1.96, "most_displaced_atom_of_the_slab": "Ir, by 0.14 Å", "adatom's_Bader_charge_e": -0.08, "adatom's_Hirshfeld_moment_muB": 1.25, "cell's_moment_muB": 1.86, "change_in_the_work_function_eV": -0.33, "adatom's_rough_share_of_the_motion_along_the_path": 0.93, "atoms_around_the_adatom_A": "Ir 0.00 0.00 0.00; Ir -0.70 -1.60 -1.66; Ir 0.76 0.88 -2.11; Ir -1.98 0.73 -2.05; Ir 2.05 -1.45 -1.63; Ir -3.40 -1.51 -1.68; Ir -0.66 3.08 -2.60; Ir 3.45 0.74 -2.13; Ir 0.72 -1.23 -3.95"}, "site at the step's foot": {"energy_over_the_terrace_site_eV": -1.234, "nearest_neighbours_A": "1 Ir at 2.48, 1 Ir at 2.54, 1 Ir at 2.56, 1 Ir at 2.72, 1 Bi at 2.79", "distance_beyond_the_edge's_row_A": 2.23, "height_over_the_edge's_row_A": -0.08, "most_displaced_atom_of_the_slab": "Bi, by 0.82 Å", "adatom's_Bader_charge_e": -0.18, "adatom's_Hirshfeld_moment_muB": 0.0, "change_in_the_work_function_eV": -0.14, "atoms_around_the_adatom_A": "Ir 0.00 0.00 0.00; Ir -1.25 0.08 -2.14; Ir 1.36 2.11 -0.37; Ir 1.52 0.08 -2.06; Ir 0.14 -2.18 -1.62; Bi -1.32 2.34 0.75; Ir 0.11 2.39 -2.62; Ir -2.60 -2.22 -1.70; Ir 2.85 -2.23 -1.71"}, "saddle along the step's foot": {"energy_over_the_terrace_site_eV": -0.413, "nearest_neighbours_A": "1 Ir at 2.42, 1 Ir at 2.57, 1 Ir at 2.66, 1 Ir at 2.89", "distance_beyond_the_edge's_row_A": 2.82, "height_over_the_edge's_row_A": -0.11, "most_displaced_atom_of_the_slab": "Ir, by 0.19 Å", "adatom's_Bader_charge_e": -0.13, "adatom's_Hirshfeld_moment_muB": 0.36, "cell's_moment_muB": 0.59, "change_in_the_work_function_eV": -0.1, "adatom's_rough_share_of_the_motion_along_the_path": 0.91, "atoms_around_the_adatom_A": "Ir 0.00 0.00 0.00; Ir 0.40 0.71 -2.28; Ir -0.99 -1.63 -1.72; Ir 0.36 2.60 -0.44; Ir 1.69 -1.60 -1.71; Ir -2.35 0.66 -2.17; Bi -2.35 2.41 0.12; Ir 3.11 0.66 -2.20; Bi 3.09 2.41 0.06; Ir -1.00 2.98 -2.69; Ir 0.38 -3.97 -1.31"}, "rearranged structure": {"energy_over_the_terrace_site_eV": -3.089, "nearest_neighbours_A": "2 Ir at 2.61, 2 Ir at 2.63, 1 Ir at 2.64, 1 Ir at 2.67, 1 Ir at 2.73, 1 Bi at 2.82", "distance_beyond_the_edge's_row_A": -0.01, "height_over_the_edge's_row_A": -0.01, "most_displaced_atom_of_the_slab": "Bi, by 2.38 Å, with its neighbours 2 Ir at 2.82, 1 Ir at 2.83, 1 Ir at 2.87, 1 Ir at 2.92 Å", "adatom's_Bader_charge_e": -0.18, "adatom's_Hirshfeld_moment_muB": 0.0, "change_in_the_work_function_eV": -0.02, "atoms_around_the_adatom_A": "Ir 0.00 0.00 0.00; Ir 2.61 -0.03 0.01; Ir 1.35 0.16 -2.23; Ir -1.38 2.19 -0.42; Ir 1.35 2.22 -0.42; Ir -1.39 0.16 -2.23; Ir -2.67 -0.02 0.03; Ir 0.02 -2.12 -1.71; Bi -1.32 -2.38 0.77; Ir -0.02 2.51 -2.71; Ir 2.70 -2.14 -1.67; Ir -2.76 -2.13 -1.70"}}, "clean_surface": {"work_function_eV": {"r²SCAN+rVV10": 4.93, "PBEsol": 4.9, "RPBE": 4.65}}, "free_atom": {"moment_muB": {"r²SCAN+rVV10": 3.0, "PBEsol": 3.0, "RPBE": 3.0}}, "notes_on_the_results": {"doubts": ["The search met a structure in which the atom has gone beneath the surface, or displaced or reacted with its atoms, and which is 1.86 eV lower in r²SCAN+rVV10. So any barriers are those of a metastable adatom, and the barrier to that structure, which wasn't calculated, may be lower.", "In r²SCAN+rVV10 a path between sites leads down into a rearranged structure, on the corrected potential. It wasn't counted as a hop, so the atom may well sink or react before it hops, and no rates are given."]}, "run_times": ["r²SCAN+rVV10 relaxation of a bulk metal in the DFT code (1 atoms): 12 s on 8 vCPUs (AMD EPYC).", "r²SCAN+rVV10 relaxation of a clean slab (80 atoms): 2,523 s on 16 vCPUs (Intel Xeon).", "search for sites and paths on the learned potential PET-MAD-S v1.6.0 (81 atoms): 737 s on 8 vCPUs (Intel Xeon).", "r²SCAN+rVV10 single points that steer the search in the DFT code, 12 runs (81 atoms): 283 to 760 s each on 16 vCPUs (AMD EPYC, Intel Xeon).", "search for sites and paths on the learned potential PET-OMAD-S v1.0.0, corrected to the DFT points so far, 4 runs (81 atoms): 140 to 773 s each on 8 vCPUs (AMD EPYC, Intel Xeon).", "r²SCAN+rVV10 points that settle a minimum, and its search for lower states, in the DFT code, 4 runs (81 atoms): 882 to 3,333 s each on 16 vCPUs (AMD EPYC, Intel Xeon).", "r²SCAN+rVV10 points that settle a saddle, and its search for lower states, in the DFT code, 5 runs (81 atoms): 620 to 2,943 s each on 16 vCPUs (AMD EPYC, Intel Xeon).", "r²SCAN+rVV10 single point of a clean slab, with the search for lower states, in the DFT code (80 atoms): 900 s on 16 vCPUs (AMD EPYC).", "r²SCAN+rVV10 states of a free atom in the DFT code (1 atoms): 242 s on 8 vCPUs (AMD EPYC).", "r²SCAN+rVV10 single points for the adatom's vibrations in the DFT code, 4 runs (81 atoms): 637 to 1,467 s each on 16 vCPUs (AMD EPYC, Intel Xeon).", "PBEsol relaxation of a bulk metal in the DFT code (1 atoms): 8 s on 8 vCPUs (AMD EPYC).", "PBEsol relaxation of a clean slab, 2 runs (80 atoms): 45 to 512 s each on 16 vCPUs (AMD EPYC).", "PBEsol single point of a clean slab, with the search for lower states, in the DFT code (80 atoms): 449 s on 16 vCPUs (AMD EPYC).", "PBEsol states of a free atom in the DFT code (1 atoms): 30 s on 8 vCPUs (AMD EPYC).", "PBEsol points that settle a minimum, and its search for lower states, in the DFT code, 2 runs (81 atoms): 491 to 1,635 s each on 16 vCPUs (AMD EPYC, Intel Xeon).", "PBEsol points that settle a saddle, and its search for lower states, in the DFT code, 3 runs (81 atoms): 612 to 1,760 s each on 16 vCPUs (AMD EPYC, Intel Xeon 6975P-C).", "RPBE relaxation of a bulk metal in the DFT code (1 atoms): 9 s on 8 vCPUs (AMD EPYC).", "RPBE relaxation of a clean slab, 2 runs (80 atoms): 64 to 454 s each on 16 vCPUs (AMD EPYC).", "RPBE single point of a clean slab, with the search for lower states, in the DFT code (80 atoms): 400 s on 16 vCPUs (Intel Xeon).", "RPBE states of a free atom in the DFT code (1 atoms): 49 s on 8 vCPUs (AMD EPYC).", "RPBE points that settle a minimum, and its search for lower states, in the DFT code, 2 runs (81 atoms): 581 to 896 s each on 16 vCPUs (AMD EPYC, Intel Xeon).", "RPBE points that settle a saddle, and its search for lower states, in the DFT code, 3 runs (81 atoms): 562 to 1,677 s each on 16 vCPUs (AMD EPYC, Intel Xeon)."]}